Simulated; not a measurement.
{"formula": "Rh2Al9", "space_group": "P2_1/c", "property": "surface energy and work function", "of": {"face": "(1 1 1)", "termination": "Al, with Al at 0.12 Å and 2 Al at 0.26 Å beneath it as cut"}, "method": {"name": "r²SCAN on a slab", "program": "dft", "known_error": "In our r²SCAN tests, work functions were 0.2 eV too low on average and up to 0.7 (37 faces of 16 crystals), and five elements' mean surface energies within 21% of measurement; compounds' are untested."}, "notes": ["The surface stress is rough: in our test on one face of a metal, it went from 0.8 to 1.9 N/m with the mesh and the thickness.", "The cut breaks 28.8 Al–Al (2.73 to 3.27 Å) and 11.1 Rh–Al (2.51 to 2.59 Å) bonds per nm², for the two new faces together.", "The slab is bare and stoichiometric. A learned potential (PET-OMat) chose its cut and starting positions, from which r²SCAN relaxed it. A reconstruction may have been missed, and no other thickness was tried."], "caution": "Some of these results are doubtful; see the notes after them.", "structure": {"cell": {"a": 6.322, "b": 6.422, "c": 8.677, "beta": 95.13}, "sites": [["Rh", "4e", 0.2638, 0.1229, 0.8313], ["Al", "2a", 0, 0, 0], ["Al", "4e", 0.0966, 0.7121, 0.2264], ["Al", "4e", 0.2133, 0.1064, 0.5396], ["Al", "4e", 0.3883, 0.6956, 0.4965], ["Al", "4e", 0.4018, 0.0226, 0.2698]], "relaxed_in": "r²SCAN", "starting_structure": "a measured one from the Crystallography Open Database", "slab": {"atoms": 66, "thickness_A": 11.7, "surface_cell": {"a": 9.01, "b": 10.79, "gamma": 111.9}}}, "values": {"surface_energy_J_per_m2": 1.26, "work_function_eV": 4.22, "tensile_surface_stress_averaged_over_directions_N_per_m": 1.6, "outer_atoms_move_out_from_slab_middle_A": {"Al": -0.03}}, "ground_state": {"method": "r²SCAN", "program": "dft", "energy_above_hull_meV_per_atom": 0, "magnetic_order": "none"}, "notes_on_the_results": {"notes": ["Relaxing forms new Rh–Al bonds of 2.57 Å in place of severed ones.", "It moves Al atoms by up to 1.6 Å, so the values are of a face that has rearranged, and may no longer end as it was cut."]}, "run_times": {"this_property": ["The learned potential PET-OMat, first guess at the structure, which DFT may not use (22 atoms): 12 s on 4 vCPUs (AMD EPYC).", "The learned potential PET-OMat, screening and relaxations of candidate slabs, 4 runs: from 83 s (at most 112 atoms, 1 face) to 4.2 min (at most 112 atoms, 12 faces) on 16 vCPUs (AMD EPYC), summing to 9.4 min.", "r²SCAN relaxation in a fixed cell, 4 runs (cell with vacuum): from 5.1 min (44 atoms, 30 k-points, 3 steps) to 46 min (88 atoms, 18 k-points, 11 steps) on 16 vCPUs, summing to 82 min.", "r²SCAN single point, 8 runs: from 21 s (22 atoms, 648 k-points) to 5.3 min (88 atoms, 45 k-points, cell with vacuum) on 16 vCPUs (AMD EPYC), summing to 13 min.", "Together these used 28 vCPU-hours.", "These runs were for 4 cuts of its faces together."]}}